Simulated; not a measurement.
{"formula": "Ni2RuPt3", "space_group": "Cmmm", "property": "Bader charges", "method": {"name": "r²SCAN, with Bader's analysis of the density", "program": "our DFT code", "known_error": "In our tests on over 100 crystals, our DFT code's and VASP's mean charges of an element differed by 0.01 e in the median, and by about 0.3 e at most, in perchlorates, where our DFT code's match a calculation with all the electrons."}, "notes": ["A Bader charge is not an oxidation state: in a salt it's usually smaller, and in an alloy it also counts how the atoms share the space.", "Our own script averages the atoms' charges, and gives any maximum of the density on a bond between two like atoms of a non-metal or metalloid to those atoms.", "Electrons between the atoms, as in an electride, count as an atom's unless the density has a maximum there.", "The values leave out spin–orbit coupling.", "The remaining notes are on the crystal's structure and ground state.", "The magnetic orders were compared without spin–orbit coupling, which is strong on Ru, and can change which is lowest.", "r²SCAN can give a metal moments that are too large, or that the real one lacks, and can choose the wrong order."], "structure": {"cell": {"a": 3.815, "b": 11.47, "c": 7.454}, "sites": [["Ni", "2a", 0, 0, 0], ["Ni", "2d", 0, 0, 0.5], ["Ni", "4i", 0, 0.3313, 0], ["Ru", "4j", 0, 0.3291, 0.5], ["Pt", "4l", 0, 0.5, 0.2453], ["Pt", "8n", 0, 0.1651, 0.2443]], "relaxed_in": "r²SCAN", "starting_structure": "a calculated one from the Alexandria database"}, "values": {"mean_charges_e": {"Ni": 0.38, "Ru": 0.4, "Pt": -0.39}, "mean_basin_volumes_Å3": {"Ni": 10.1, "Ru": 13.0, "Pt": 16.1}}, "ground_state": {"method": "r²SCAN", "program": "our DFT code", "energy_above_hull_meV_per_atom": 56, "magnetic_order": "ferromagnetic"}, "run_times": {"this_property": ["Our DFT code, r²SCAN single point with Bader charges (12 atoms, 540 k-points, spin-polarised): 60 s on 16 vCPUs (AMD EPYC)."]}}